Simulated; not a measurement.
{"formula": "Li4Ba3Si2N6", "space_group": "C2/m", "property": "spin–orbit splittings at the band edges", "method": {"name": "r²SCAN with spin–orbit coupling", "program": "dft", "known_error": "In our tests on 11 semiconductors with no atom heavier than tellurium, r²SCAN's split-off energies were typically 5% under the measured ones (in Carrier and Wei, arXiv:cond-mat/0403409), while its gaps are usually too narrow, and its spin splittings have had only one test against measurement (Sakano et al., arXiv:1205.3005)."}, "notes": ["The bands, and so the gap, were made self-consistent with spin–orbit coupling, with no atom moved.", "The crystal has an inversion, which with time reversal keeps every level twofold, so no band's spins are split.", "Coordinates of k are in the reciprocal axes of the conventional cell.", "The remaining notes are on the crystal's structure and ground state.", "The gap in r²SCAN is typically 20 to 30% too narrow, by our tests."], "values": {"r²SCAN_gap_without_the_coupling_eV": 2.02, "r²SCAN_gap_with_the_coupling_eV": 2.02, "valence_top_at": "near k = (0.21, 1, −0.31)", "conduction_bottom_at": "near k = (0.06, 0.99, 0.16)", "valence_spin_splitting_meV": 0, "valence_spin_splitting_coefficient_α_eV_Å": 0, "conduction_spin_splitting_meV": 0, "conduction_spin_splitting_coefficient_α_eV_Å": 0}, "structure": {"cell": {"a": 6.55, "b": 9.589, "c": 6.404, "beta": 90.83}, "sites": [["Li", "8j", 0.139, 0.3253, 0.1169], ["Ba", "2a", 0, 0, 0], ["Ba", "4h", 0, 0.191, 0.5], ["Si", "4i", 0.3993, 0, 0.324], ["N", "4i", 0.3325, 0, 0.6098], ["N", "8j", 0.182, 0.349, 0.8029]], "relaxed_in": "r²SCAN", "starting_structure": "a calculated one from the Open Quantum Materials Database"}, "ground_state": {"method": "r²SCAN", "program": "dft", "energy_above_hull_meV_per_atom": 20, "magnetic_order": "none"}, "notes_on_the_results": {"notes": ["Without the coupling, neither edge is a threefold level that lies clear of the other bands, so no split-off energy is given."]}, "run_times": {"this_property": ["r²SCAN+SOC single point with band energies (15 atoms, 48 k-points, with a search for the band edges over many further k-points): 22 s on 16 vCPUs (Intel Xeon)."]}}